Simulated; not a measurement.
{"formula": "Y6GeAs5", "space_group": "C2/m", "property": "relaxed structure and formation energy", "method": {"name": "r²SCAN", "program": "dft", "known_error": "On compounds other than oxides and halides in our tests, it missed measured formation enthalpies by 0.06 eV per atom and volumes by 1.6% on average. Its competing phases and elements may have used any of our builds. Put on one zero, their energies agreed within 0.13 meV per atom in nine of ten, but about one magnetic run in fifty ended in another state."}, "notes": ["A learned potential took the relaxation's first steps, and DFT finished it. No distortion of lower symmetry was looked for, except any that an order of spins or orbitals brings, so the crystal may be unstable against one.", "The hull is built from a list of measured and predicted phases of these elements, in the same method. Most of those were relaxed by a learned potential and then loosely by DFT, which in a few left the potential's cell as it was.", "In our tests the cohesive energies of 22 transition metals missed by 0.4 eV per atom on average, and a compound carries its elements' errors in proportion.", "The states at the Fermi level are averaged over about 0.1 eV.", "A label such as Y1 counts that element's sites, in the structure's order.", "Our list of phases has no other structure of this formula, so none was compared."], "structure": {"cell": {"a": 7.145, "b": 12.394, "c": 7.131, "beta": 109.6}, "sites": [["Y", "4i", 0.2512, 0, 0.7494], ["Y", "8j", 0.2494, 0.3325, 0.7503], ["Ge", "2a", 0, 0, 0], ["As", "2d", 0, 0.5, 0.5], ["As", "4g", 0, 0.3336, 0], ["As", "4h", 0, 0.1671, 0.5]], "relaxed_in": "r²SCAN", "before_relaxation": {"source": "a calculated one from the Alexandria database", "space_group": "C2/m", "cell": {"a": 7.153, "b": 12.404, "c": 7.148, "beta": 109.54}, "sites": [["Y", "4i", 0.2516, 0, 0.7492], ["Y", "8j", 0.2492, 0.3323, 0.7499], ["Ge", "2a", 0, 0, 0], ["As", "2d", 0, 0.5, 0.5], ["As", "4g", 0, 0.3335, 0], ["As", "4h", 0, 0.167, 0.5]]}}, "values": {"formation_energy_eV_per_atom": -1.627, "energy_above_hull_meV_per_atom": 49, "cohesive_energy_eV_per_atom": 5.21, "band_gap_eV": 0.0, "states_at_fermi_level_per_eV_per_atom": 0.32, "unenhanced_sommerfeld_coefficient_mJ_per_K2_per_mol_of_atoms": 0.75, "density_g_per_cm3": 5.47, "volume_Å3_per_atom": 24.79, "magnetic_order": "none", "dimensions_of_bonding": 3, "is_polar": false, "nearest_neighbours_Å": {"Y–As": 2.9, "Y–Ge": 2.92}, "neighbours": {"Y1": "5 As (3 at 2.91 and 2 at 2.92 Å) and 1 Ge at 2.93 Å", "Y2": "5 As (1 at 2.90, 2 at 2.91 and 2 at 2.92 Å) and 1 Ge at 2.92 Å", "Ge": "6 Y (4 at 2.92 and 2 at 2.93 Å) [octahedron]", "As1": "6 Y (2 at 2.91 and 4 at 2.92 Å)", "As2": "6 Y at 2.91 Å", "As3": "6 Y (2 at 2.90 and 4 at 2.92 Å)"}, "lowest_mixture_of_other_formulas": [{"formula": "YAs", "space_group": "Fm-3m", "share_of_atoms": 0.833, "formation_energy_eV_per_atom": -1.816, "structure_is_from": "the Materials Project"}, {"formula": "YGe", "space_group": "Cmcm", "share_of_atoms": 0.167, "formation_energy_eV_per_atom": -0.977, "structure_is_from": "the Materials Project"}], "energy_above_that_mixture_meV_per_atom": 49}, "notes_on_the_results": {"notes": ["Through its 5 As, each Y shares edges with 8 Y, and corners with 9 Y (Y–As–Y 90 to 180°). That count leaves out Ge.", "The formation energy is relative to hcp Y (ferromagnetic in r²SCAN, unlike the real metal; the moments lower that metal by about 40 meV per Y atom), diamond Ge and black As (not its usual form).", "No lower state came from starting with parallel or opposed spins."]}, "run_times": {"relaxation_and_ground_state": ["The learned potential PET-MAD, first guess at the structure, which DFT may not use (12 atoms): 9 s on 4 vCPUs (Intel Xeon).", "r²SCAN single point, 6 runs (12 atoms): from 14 s (120 k-points, light settings) to 20 s (5×5×5 k-mesh, light settings) on 4 vCPUs, summing to 1.7 min.", "r²SCAN single point, 8 runs: from 11 s (12 atoms, 5×5×5 k-mesh, spin-polarised, light settings) to 39 s (24 atoms, 72 k-points, spin-polarised, light settings) on 16 vCPUs, summing to 2.6 min.", "r²SCAN relaxation (12 atoms, 135 k-points, 4 steps): 15 s on 16 vCPUs (AMD EPYC).", "r²SCAN single point with band energies (12 atoms, 180 k-points, bands at 241 k-points): 19 s on 16 vCPUs (AMD EPYC).", "Together these used 58 vCPU-minutes."]}}